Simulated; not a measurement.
{"formula": "Y4NiCu3", "space_group": "Pmm2", "property": "orbital make-up of the electronic states", "method": {"name": "r²SCAN, with Löwdin's projections of the states", "program": "our DFT code", "known_error": "In our tests on 61 crystals, our DFT code and VASP agreed within 0.05 eV on a centre and 1 point on a share nine times in ten, but another choice of orbitals often changes a share by 10 to 60% of itself, and typically moves a centre by 0.1 eV, or by 0.3 for an early metal's d and 0.7 for a metal's p."}, "notes": ["Our DFT code projects the states on free atoms' orbitals, made orthogonal by Löwdin's method, and our own script averages over energy, so counts and shares are approximate.", "A shell's centre is the mean energy of the middle 80% of its filled states, over all its element's atoms, and its marks are the means around their 10% and 90% points. Its count includes its share of the bonds, so a formally empty shell has one too.", "Energies are from the Fermi level, and states are counted down to −12 eV, or −17 for Y 4d. A shell may have gaps between its marks, so its centre is a mean and needn't be a level. Weight in a distant band can pull a mark far out, and the centre too.", "Densities of states are of both spins, and are converged to about 5%, except beside narrow peaks and in dips. Those at the Fermi level are averaged over about 0.1 eV, so beside a steep edge they take in its tail.", "The rest of the states lies in shells that aren't named, such as most elements' outer s, or in no orbital, as between the atoms. Most metals' empty p shells aren't projected on, so their neighbours' counts and shares take in part of that weight.", "The d shell of Y is wide enough to take in part of the neighbours' states, so its weight in the filled states and at the Fermi level can be too high.", "The remaining notes are on the crystal's structure and ground state.", "The crystal lies 9 meV per atom above another structure of this formula, one built by analogy with a form of Nd₄NiCu₃, in space group Pm."], "structure": {"cell": {"a": 3.746, "b": 4.422, "c": 10.206}, "sites": [["Y", "1a", 0, 0, 0], ["Y", "1b", 0, 0.5, 0.2859], ["Y", "1c", 0.5, 0, 0.5131], ["Y", "1d", 0.5, 0.5, 0.7826], ["Ni", "1a", 0, 0, 0.717], ["Cu", "1b", 0, 0.5, 0.5757], ["Cu", "1c", 0.5, 0, 0.2145], ["Cu", "1d", 0.5, 0.5, 0.0747]], "relaxed_in": "r²SCAN", "starting_structure": "a calculated one from the Alexandria database"}, "values": {"filled_shells": {"Y 4d": {"electrons_per_atom": 2.2, "centre_eV": -1.91, "lower_mark_eV": -4.1, "upper_mark_eV": -0.3}, "Ni 3d": {"electrons_per_atom": 8.9, "centre_eV": -1.81, "lower_mark_eV": -2.6, "upper_mark_eV": -1.2}, "Cu 3d": {"electrons_per_atom": 9.7, "centre_eV": -3.43, "lower_mark_eV": -3.9, "upper_mark_eV": -2.8}}, "states_at_the_fermi_level_per_eV_per_atom": 0.71, "mean_states_per_eV_per_atom_in_ranges_from_the_fermi_level": {"−1.5 to 0 eV": 0.61, "−0.3 to 0 eV": 0.62, "0 to 0.3 eV": 0.8, "0 to 1.5 eV": 0.98}, "shares_at_the_fermi_level_percent": {"Y 4d": 68, "Ni 3d": 4, "Cu 3d": 4, "the rest": 24}, "states_at_the_fermi_level_per_eV_per_atom_of_its_element": {"Y 4d": 0.96, "Ni 3d": 0.25, "Cu 3d": 0.067}}, "ground_state": {"method": "r²SCAN", "program": "our DFT code", "energy_above_hull_meV_per_atom": 9, "magnetic_order": "none"}, "notes_on_the_results": {"notes": ["Within 1.5 eV of the Fermi level the density of states, per eV and atom and averaged over about 0.1 eV, is highest (1.14) at +0.65 eV. Within 1.5 eV of the Fermi level it is lowest (0.51) at −1.25 eV."]}, "run_times": {"this_property": ["Our DFT code, r²SCAN single point with density of states (8 atoms, 320 k-points, 1,890-point k-mesh for the density of states): 55 s on 16 vCPUs (Intel Xeon)."]}}